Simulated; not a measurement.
{"formula": "AuZn15", "space_group": "P-6m2", "property": "relaxed structure and formation energy", "method": {"name": "r²SCAN", "program": "dft", "known_error": "On alloys and other crystals with few anions or none in our tests, it missed measured formation enthalpies by 0.05 eV per atom and volumes by 1.5% on average. Its competing phases and elements may have used any of our builds. Put on one zero, their energies agreed within 0.13 meV per atom in nine of ten, but about one magnetic run in fifty ended in another state."}, "notes": ["The values with spin–orbit coupling rest on a further run, with no atom moved. All the others leave it out.", "The hull is built from a list of measured and predicted phases of these elements, in the same method. Most of those were relaxed by a learned potential and then loosely by DFT, which in a few left the potential's cell as it was.", "In our tests the cohesive energies of 22 transition metals missed by 0.4 eV per atom on average, and a compound carries its elements' errors in proportion.", "The states at the Fermi level are averaged over about 0.1 eV.", "A label such as Zn1 counts that element's sites, in the structure's order.", "The formation energy is relative to fcc Au and hcp Zn.", "Our list of phases has no other structure of this formula, so none was compared."], "values": {"formation_energy_eV_per_atom": -0.037, "energy_above_hull_meV_per_atom": 8, "cohesive_energy_eV_per_atom": 1.63, "band_gap_eV": 0.0, "states_at_fermi_level_per_eV_per_atom": 0.16, "unenhanced_sommerfeld_coefficient_mJ_per_K2_per_mol_of_atoms": 0.38, "density_g_per_cm3": 8.56, "volume_Å3_per_atom": 14.28, "magnetic_order": "none", "formation_energy_with_spin_orbit_eV_per_atom": -0.04, "band_gap_with_spin_orbit_eV": 0.0, "states_at_fermi_level_with_spin_orbit_per_eV_per_atom": 0.16, "dimensions_of_bonding": 3, "is_polar": false, "nearest_neighbours_Å": {"Zn–Zn": 2.69, "Au–Zn": 2.72}, "neighbours": {"Au": "12 Zn (6 at 2.72 and 6 at 2.76 Å) [anticuboctahedron]", "Zn1": "12 Zn at 2.72 Å [anticuboctahedron]", "Zn2": "12 Zn (3 at 2.70, 6 at 2.72 and 3 at 2.75 Å) [anticuboctahedron]", "Zn3": "10 Zn (2 at 2.69 and 8 at 2.75 Å) and 2 Au at 2.72 Å [anticuboctahedron]", "Zn4": "12 Zn (2 at 2.70, 6 at 2.71 and 4 at 2.72 Å) [anticuboctahedron]", "Zn5": "11 Zn at 2.69 to 2.75 Å and 1 Au at 2.76 Å [anticuboctahedron]"}, "lowest_mixture_of_other_formulas": [{"formula": "Zn", "share_of_atoms": 0.75}, {"formula": "AuZn3", "space_group": "Pm-3n", "share_of_atoms": 0.25, "formation_energy_eV_per_atom": -0.18, "structure_is_from": "the Materials Project"}], "energy_above_that_mixture_meV_per_atom": 8}, "structure": {"cell": {"a": 5.431, "c": 8.941}, "sites": [["Au", "1a", 0, 0, 0], ["Zn", "1b", 0, 0, 0.5], ["Zn", "2h", "1/3", "2/3", 0.2539], ["Zn", "3j", 0.4982, 0.5018, 0], ["Zn", "3k", 0.4998, 0.5002, 0.5], ["Zn", "6n", 0.8315, 0.1685, 0.2529]], "relaxed_in": "r²SCAN", "before_relaxation": {"source": "a calculated one from the Alexandria database", "space_group": "P-6m2", "cell": {"a": 5.417, "c": 9.527}, "sites": [["Au", "1a", 0, 0, 0], ["Zn", "1b", 0, 0, 0.5], ["Zn", "2h", "1/3", "2/3", 0.2536], ["Zn", "3j", 0.4986, 0.5014, 0], ["Zn", "3k", 0.5001, 0.4999, 0.5], ["Zn", "6n", 0.8322, 0.1678, 0.2513]]}}, "notes_on_the_results": {"notes": ["DFT reaches this structure both by itself and after a learned potential has taken the relaxation's first steps. No distortion of lower symmetry was looked for, except any that an order of spins or orbitals brings, so the crystal may be unstable against one.", "No lower state came from starting with parallel spins."]}, "run_times": {"relaxation_and_ground_state": ["The learned potential PET-MAD, first guess at the structure, which DFT may not use (16 atoms): 16 s on 4 vCPUs (AMD EPYC).", "r²SCAN single point, 5 runs (16 atoms): from 15 s (48 k-points, spin-polarised) to 31 s (196 k-points, spin-polarised, light settings) on 4 vCPUs (AMD EPYC), summing to 1.9 min.", "r²SCAN single point (16 atoms, 1,152 k-points): 22 s on 16 vCPUs (AMD EPYC).", "r²SCAN relaxation, 2 runs (16 atoms): 19 s (245 k-points, 8 steps) and 20 s (196 k-points, 7 steps) on 16 vCPUs (AMD EPYC).", "r²SCAN relaxation (16 atoms, 75 k-points, 5 steps): 21 s on 4 vCPUs (AMD EPYC).", "r²SCAN single point with band energies (16 atoms, 245 k-points, bands at 95 k-points): 13 s on 16 vCPUs (AMD EPYC).", "r²SCAN single point with density of states (16 atoms, 108 k-points, 864-point k-mesh for the density of states): 14 s on 16 vCPUs (AMD EPYC).", "r²SCAN+SOC single point with density of states (16 atoms, 108 k-points, 864-point k-mesh for the density of states): 45 s on 16 vCPUs (AMD EPYC).", "Together these used 45 vCPU-minutes."]}}